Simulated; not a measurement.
{"formula": "Ga5As3Se3", "space_group": "Pmm2", "property": "point defect", "of": {"defect": "interstitial Se"}, "method": {"name": "HSE06 supercell at one k-point, with the atoms held where r²SCAN+rVV10 left them after a search in PBEsol, and corrected for its size", "program": "VASP 6.6.1, with our DFT code for the band gap and the permittivities, and pydefect 0.10.1 for the correction"}, "notes": ["Charges from 0 to −2 were calculated, in a supercell of 55 atoms whose images lie 9.7 Å apart. There, at one mean-value k-point, away from Γ, VASP relaxed nine defect structures with PBEsol, and then, with r²SCAN+rVV10, the best at each charge that the defect held. A relaxation stops, often at its first step in the second functional, once it is predicted to gain under 4 meV more in the first or 8 meV in the second, and that gain is counted. One that runs out of steps may have up to 50 meV left. The size correction (after Kumagai and Oba) uses a static permittivity of 11.1 to 12.8 by axis.", "Only its likeliest places were calculated, so a lower one may have been missed. Only the nearest neighbours are listed, so longer bonds may be left out."], "caution": "The crystal's structure or ground state is in some doubt; see the notes after the results.", "values": {"host_band_gap_eV": 1.47, "stable_charges": [0], "further_charges_may_be_stable": true, "transition_levels": []}, "structure": {"cell": {"a": 3.932, "b": 11.768, "c": 5.62}, "sites": [["Ga", "1a", 0, 0, 0], ["Ga", "2g", 0, 0.3419, 0.0079], ["Ga", "2h", 0.5, 0.1695, 0.5033], ["As", "1c", 0.5, 0, 0.2541], ["As", "2g", 0, 0.1718, 0.7573], ["Se", "1b", 0, 0.5, 0.7553], ["Se", "2h", 0.5, 0.3454, 0.2768]], "relaxed_in": "r²SCAN+rVV10", "starting_structure": "a calculated one, made by putting other elements into a structure from the Materials Project or the Crystallography Open Database and relaxing it with the learned potential PET-OMat"}, "ground_state": {"method": "r²SCAN+rVV10", "program": "our DFT code", "energy_above_hull_meV_per_atom": 7, "magnetic_order": "none"}, "notes_on_the_results": {"notes": ["VASP then ran HSE06 on two of the defect's structures and on the perfect cell, with the atoms held. Those are the states that were stable in r²SCAN or might become so, and the hybrid hasn't tested any other charge. The valence-band top is the perfect cell's highest level, moved by r²SCAN's step from its k-point to the true top, and the gap of 1.5 eV is HSE06's by our DFT code.", "The defect is neutral at every Fermi level, with no level found in the gap. No positive state was found to be stable in the gap. No negative state was found to be stable in the gap (though the crossing (0/−2) lies only 0.26 eV inside the conduction band).", "Counting from the valence-band top, the study from r²SCAN+rVV10's energies, in the same gap, has no level in the gap.", "At a charge of 0, it has 2 Ga at 2.52 Å and 2 Se at 2.61 to 2.95 Å, and one Se atom has moved 1.3 Å away from it.", "No run was made at a positive charge, since the search stops where PBEsol shows no level of the defect's own for more holes, so such a state isn't ruled out.", "The remaining notes are on the crystal's structure and ground state.", "At its size, the gap in r²SCAN+rVV10 is typically 20 to 40% too narrow, by our tests, and can be under half the real one."], "on_the_method": {"known_error": "This sort of defect wasn't checked systematically, but donors' levels deeper than 0.1 eV were 0.3 eV from measured ones on average, and anion vacancies' 0.5 eV."}}, "run_times": {"this_property": ["Our DFT code, r²SCAN single point, 2 runs (11 atoms): 19 s (32 k-points) and 36 s (140 k-points) on 4 vCPUs (AMD EPYC).", "Our DFT code, r²SCAN single point with band energies (11 atoms, 100 k-points, bands at 118 k-points): 21 s on 16 vCPUs (AMD EPYC).", "Our DFT code, r²SCAN single point with band energies (11 atoms, 100 k-points, bands at 26 k-points): 25 s on 4 vCPUs (AMD EPYC).", "Our DFT code, HSE06 single point with band energies (11 atoms, 64 k-points, bands at 1 k-point): 3.2 min on 16 vCPUs (Intel Xeon).", "Our DFT code, r²SCAN single point with band energies (11 atoms, 72 k-points, bands at 4 k-points): 24 s on 4 vCPUs (Intel Xeon).", "Our DFT code, r²SCAN DFPT Γ-point phonons, permittivity and Born charges with their ground state (11 atoms, 100 k-points, further k-points of its own for the field's response): 3.0 min on 16 vCPUs (Intel Xeon).", "pydefect, finite-size charge corrections, 7 runs: 2 to 3 s each on 4 vCPUs, summing to 16 s.", "Its runs, timed or not, include those on the perfect crystal, and the semilocal search for the defect's structures."]}}